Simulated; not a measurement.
{"formula": "NiCu4Ga", "space_group": "C2/m", "property": "orbital make-up of the electronic states", "method": {"name": "r²SCAN, with Löwdin's projections of the states", "program": "our DFT code", "known_error": "In our tests on 61 crystals, our DFT code and VASP agreed within 0.05 eV on a centre and 1 point on a share nine times in ten, but another choice of orbitals often changes a share by 10 to 60% of itself, and typically moves a centre by 0.1 eV, or by 0.3 for an early metal's d and 0.7 for a metal's p."}, "notes": ["Our DFT code projects the states on free atoms' orbitals, made orthogonal by Löwdin's method, and our own script averages over energy, so counts and shares are approximate.", "A shell's centre is the mean energy of the middle 80% of its filled states, over all its element's atoms, and its marks are the means around their 10% and 90% points. Its count includes its share of the bonds, so a formally empty shell has one too.", "Energies are from the Fermi level, and states are counted down to −12 eV, or −17 for Ga 4s and Ga 4p. A shell may have gaps between its marks, so its centre is a mean and needn't be a level. Weight in a distant band can pull a mark far out, and the centre too.", "Densities of states are of both spins, and are converged to about 5%, except beside narrow peaks and in dips. Those at the Fermi level are averaged over about 0.1 eV, so beside a steep edge they take in its tail.", "The rest of the states lies in shells that aren't named, such as most elements' outer s, or in no orbital, as between the atoms. Most metals' empty p shells aren't projected on, so their neighbours' counts and shares take in part of that weight."], "structure": {"cell": {"a": 8.033, "b": 3.675, "c": 5.007, "beta": 108.92}, "sites": [["Ni", "2a", 0, 0, 0], ["Cu", "4i", 0.333, 0, 0.1625], ["Cu", "4i", 0.3334, 0, 0.672], ["Ga", "2c", 0, 0, 0.5]], "relaxed_in": "r²SCAN", "starting_structure": "a calculated one from the Alexandria database"}, "values": {"filled_shells": {"Ni 3d": {"electrons_per_atom": 9.0, "centre_eV": -1.62, "lower_mark_eV": -3.7, "upper_mark_eV": -0.7}, "Cu 3d": {"electrons_per_atom": 9.7, "centre_eV": -3.31, "lower_mark_eV": -4.7, "upper_mark_eV": -2.0}, "Ga 4s": {"electrons_per_atom": 1.3, "centre_eV": -7.4, "lower_mark_eV": -10.0, "upper_mark_eV": -1.6}, "Ga 4p": {"electrons_per_atom": 2.8, "centre_eV": -4.29, "lower_mark_eV": -7.3, "upper_mark_eV": -0.8}}, "states_at_the_fermi_level_per_eV_per_atom": 0.39, "mean_states_per_eV_per_atom_in_ranges_from_the_fermi_level": {"−1.5 to 0 eV": 0.97, "−0.3 to 0 eV": 0.38, "0 to 0.3 eV": 0.37, "0 to 1.5 eV": 0.3}, "shares_at_the_fermi_level_percent": {"Ni 3d": 32, "Cu 3d": 20, "Ga 4p": 18, "Ga 4s": 4, "the rest": 25}, "states_at_the_fermi_level_per_eV_per_atom_of_its_element": {"Ni 3d": 0.75, "Cu 3d": 0.12, "Ga 4s": 0.1, "Ga 4p": 0.42}}, "ground_state": {"method": "r²SCAN", "program": "our DFT code", "energy_above_hull_meV_per_atom": 48, "magnetic_order": "none"}, "notes_on_the_results": {"notes": ["Within 1.5 eV of the Fermi level the density of states, per eV and atom and averaged over about 0.1 eV, is highest (2.13) at −1.30 eV. It stays above half of that from −1.53 to −0.88 eV, which reaches beyond those 1.5 eV. Within 1.5 eV of the Fermi level it is lowest (0.24) at the upper end of that range."]}, "run_times": {"this_property": ["Our DFT code, r²SCAN single point with density of states (6 atoms, 968 k-points, 5,600-point k-mesh for the density of states): 61 s on 16 vCPUs (Intel Xeon)."]}}